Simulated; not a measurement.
{"formula": "CsNdCr2O8", "space_group": "P2/c", "property": "relaxed structure and formation energy", "method": {"name": "r²SCAN", "program": "our DFT code", "known_error": "On compounds of trivalent lanthanides with 4f in the core in our tests, it missed measured volumes by 1.5% and five formation enthalpies by 0.1 eV per atom on average. Its competing phases and elements may have used any of our builds. Put on one zero, their energies agreed within 0.13 meV per atom in nine of ten, but about one magnetic run in fifty ended in another state."}, "notes": ["The hull is built from a list of measured and predicted phases of these elements, in the same method. Most of those were relaxed by a learned potential and then loosely by DFT, which in a few left the potential's cell as it was.", "A label such as O1 counts that element's sites, in the structure's order.", "Our list of phases has no other structure of this formula, so none was compared.", "Nd is calculated as trivalent, with its 4f electrons held in the core, so their moment and levels are left out. Its PAW file is pslibrary's, regenerated with an added f projector that was set by agreement with VASP.", "Holding 4f in the core leaves false steps in formation energy from one lanthanide to the next. In our tests against measurement, and relative to La₂O₃, the sesquioxides in plain r²SCAN are bound too weakly by 0.4 eV for each Pr, 0.25 for Nd and 0.1 for Sm, and too strongly by up to 0.1 for Tb to Er and 0.2 for Tm. Gd's and Lu's, with 4f in the valence, are 0.15 and 0.2 too weak on that scale. The steps are smaller in alloys. The energy above the hull mostly cancels these steps. A frozen 4f shell overstates the lanthanides' contraction. In our r²SCAN tests against measured cells, insulators' volumes were typically 2% too large with Pr or Nd and 1 to 2% too small with Dy to Tm, against 0.5% too large with Y, La or Lu.", "The gap in r²SCAN is usually too narrow, but the 4f levels that are left out, above all Pr's and Tb's, can really lie inside a wide gap, and make the real one narrower still."], "values": {"formation_energy_eV_per_atom": -2.418, "energy_above_hull_meV_per_atom": 0, "band_gap_eV": 3.2, "gap_is_direct": true, "least_direct_gap_eV": 3.2, "density_g_per_cm3": 4.19, "volume_Å3_per_atom": 16.8, "magnetic_order_without_4f_moments": "none", "dimensions_of_bonding": 3, "is_polar": false, "nearest_neighbours_Å": {"Cr–O": 1.6, "Nd–O": 2.38, "Cs–O": 3.16}, "neighbours": {"Cs": "12 O (10 at 3.16 to 3.28 and 2 at 3.84 Å) and 4 Cr (2 at 3.79 and 2 at 3.85 Å) [distorted CsO₁₂ anticuboctahedron; 4 more O at 4.61 Å]", "Nd": "8 O at 2.38 to 2.53 Å", "Cr": "4 O at 1.60 to 1.68 Å [CrO₄ tetrahedron, angles 102 to 113°]", "O1": "1 Cr at 1.60 Å and 3 Cs (2 at 3.21 and 1 at 3.26 Å)", "O2": "1 Cr at 1.64 Å, 1 Nd at 2.53 Å and 2 Cs at 3.28 and 3.84 Å", "O3": "1 Cr at 1.65 Å, 1 Nd at 2.38 Å and 1 Cs at 3.16 Å", "O4": "1 Cr at 1.68 Å and 2 Nd at 2.45 and 2.49 Å"}, "shortest_distances_of_other_pairs_Å": {"Nd–Cr": 3.19}, "lowest_mixture_of_other_formulas": [{"formula": "Cs3NdCr3O12", "space_group": "C2/c", "share_of_atoms": 0.528, "formation_energy_eV_per_atom": -2.328, "structure_is_from": "the Materials Project"}, {"formula": "Nd2Cr3O12", "space_group": "Fddd", "share_of_atoms": 0.472, "formation_energy_eV_per_atom": -2.458, "structure_is_by_analogy": true}], "energy_above_that_mixture_meV_per_atom": -28}, "structure": {"cell": {"a": 9.282, "b": 5.544, "c": 7.906, "beta": 97.61}, "sites": [["Cs", "2e", 0, 0.179, 0.25], ["Nd", "2f", 0.5, 0.0938, 0.25], ["Cr", "4g", 0.2844, 0.329, 0.8261], ["O", "4g", 0.1366, 0.3166, 0.9097], ["O", "4g", 0.2732, 0.1505, 0.6598], ["O", "4g", 0.3184, 0.3904, 0.2753], ["O", "4g", 0.4265, 0.211, 0.9527]], "relaxed_in": "r²SCAN", "before_relaxation": {"source": "a calculated one from the Open Quantum Materials Database", "space_group": "P2/c", "cell": {"a": 9.111, "b": 5.54, "c": 7.712, "beta": 98.57}, "sites": [["Cs", "2e", 0, 0.1778, 0.25], ["Nd", "2f", 0.5, 0.0938, 0.25], ["Cr", "4g", 0.2791, 0.3309, 0.818], ["O", "4g", 0.1287, 0.3168, 0.9066], ["O", "4g", 0.2647, 0.1482, 0.6458], ["O", "4g", 0.3122, 0.3849, 0.2656], ["O", "4g", 0.429, 0.2145, 0.9487]]}}, "notes_on_the_results": {"notes": ["DFT reaches this structure both by itself and after a learned potential has taken the relaxation's first steps. No distortion of lower symmetry was looked for, except any that an order of spins or orbitals brings, so the crystal may be unstable against one.", "Through its 8 O, Nd shares edges with 2 Nd and 2 Cr, and corners with 4 Cr. Through its 4 O, Cr shares an edge with 1 Nd, and corners with 2 Nd. That count leaves out Cs.", "The formation energy is relative to bcc Cs, double hcp Nd, antiferromagnetic bcc Cr and O₂ molecules.", "No moments survive from a start with parallel spins.", "The band gap is direct, at Γ. The valence bands are as high at the zone-boundary point k = (0.5, 0, 0), to within 0.01 eV. Here k is in the reciprocal axes of the conventional cell."]}, "run_times": {"relaxation_and_ground_state": ["The learned potential PET-OMat, first guess at the structure, which DFT may not use (24 atoms): 14 s on 4 vCPUs (AMD EPYC).", "Our DFT code, r²SCAN single point, 2 runs (24 atoms, 24 k-points, spin-polarised): 35 to 43 s each on 4 vCPUs (Intel Xeon).", "Our DFT code, r²SCAN single point (24 atoms, 100 k-points): 25 s on 16 vCPUs (Intel Xeon).", "Our DFT code, r²SCAN relaxation, 2 runs (24 atoms, 6 steps): 8 s (24 k-points) and 13 s (18 k-points) on 16 vCPUs.", "Our DFT code, r²SCAN single point with band energies, 2 runs (24 atoms, 24 k-points): 8 s (bands at 66 k-points) and 12 s (bands at 26 k-points) on 16 vCPUs.", "Our DFT code, r²SCAN single point with band energies (24 atoms, 24 k-points, bands at 10 k-points): 19 s on 4 vCPUs (Intel Xeon).", "Together these used 25 vCPU-minutes."]}}